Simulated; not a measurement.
{"formula": "SrAl2Si2", "space_group": "P-3m1", "property": "Raman spectrum", "method": {"name": "harmonic modes at Γ, from force constants by perturbation theory in r²SCAN", "program": "The DFT code, with our own scripts for the modes and their symmetries", "known_error": "In our tests on 8 metals, half of 23 measured Raman lines were met within 2.1%, but three were 13 to 15% off."}, "notes": ["Only a few kinds of bond are examined in naming a mode's motion, so it may also stretch others.", "The lines' areas aren't calculated.", "The k-points can move a metal's low modes far: in our tests a denser mesh raised one by half in one metal, and made a large imaginary one real in another."], "caution": "Some of these results are doubtful; see the notes after them.", "values": {"lines_allowed_by_symmetry": 4, "strongest_line_cm-1": null, "strongest_line_percent_of_area": null, "strongest_line_efficiency_1e-9_per_cm_per_sr": null, "total_efficiency_1e-9_per_cm_per_sr": null, "lines": [{"frequency_cm-1": 112, "symmetry": "Eg", "kinetic_energy_and_motion": "Si 53%, Al 47%"}, {"frequency_cm-1": 241, "symmetry": "A1g", "kinetic_energy_and_motion": "Al 86%"}, {"frequency_cm-1": 319, "symmetry": "A1g", "kinetic_energy_and_motion": "Si 86%; stretches Al–Si"}, {"frequency_cm-1": 374, "symmetry": "Eg", "kinetic_energy_and_motion": "Al 53%, Si 47%; stretches Al–Si"}], "optical_modes_by_where_symmetry_allows_them": {"Raman": "2A1g + 2Eg", "infrared": "2A2u + 2Eu"}}, "structure": {"cell": {"a": 4.191, "c": 7.443}, "sites": [["Sr", "1a", 0, 0, 0], ["Al", "2d", "1/3", "2/3", 0.3755], ["Si", "2d", "1/3", "2/3", 0.7226]], "relaxed_in": "r²SCAN", "starting_structure": "a calculated one from the Materials Project"}, "ground_state": {"method": "r²SCAN", "program": "dft", "energy_above_hull_meV_per_atom": 0, "magnetic_order": "none"}, "notes_on_the_results": {"notes": ["In r²SCAN the crystal has no gap, so any laser would be in resonance.", "A separate calculation of its harmonic spectrum, by frozen waves, found no imaginary mode at its own wavevectors.", "The remaining notes are on the crystal's structure and ground state.", "Learned potentials relaxed some other structures of this formula and put them higher, and DFT didn't calculate them, so one may still be lower."]}, "run_times": {"this_property": ["r²SCAN DFPT Γ-point phonons with their ground state (5 atoms, 972 k-points): 43 s on 16 vCPUs (AMD EPYC)."]}}